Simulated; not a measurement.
{"formula": "MgZrZn2", "space_group": "P4/mmm", "property": "optical response and colour of a metal", "method": {"name": "r²SCAN", "program": "dft", "known_error": "In our tests on 21 metals, its reflectance near 633 nm missed the measured one by 4 percentage points in the median, but by 19 to 28 in copper, TiN and AuAl₂, and in an earlier test by 38 in VN."}, "notes": ["The spectrum is that of independent particles, without local fields or spin–orbit coupling. The free electrons' damping isn't calculated, but taken as 0.1 eV. The transitions between bands are smeared by 0.1 eV, and their lifetimes, which would smooth peaks and dips, are left out.", "A reflectance is a flat surface's at normal incidence, and the colour is that of its mirror reflection in daylight. They and ε are means over polarisations. The film is free-standing and has that mean ε, and the sunlight is AM1.5G. The sphere is far smaller than the wavelength, and a value for a range is a mean over photon energy. The dip is the lowest clear local minimum from 390 to 750 nm, and its place is only rough.", "The lowest plasmon is taken as the first energy at which ε₁ rises through zero with an ε₂ under 2, or under 5 if that zero is sharp. The strongest peak of energy loss can lie far higher. Over 8 eV ε₁ often grazes zero, so the plasmon can be many eV wide, and another zero could have counted. Its energy hasn't been tested against measurement."], "caution": "The crystal's structure or ground state is in some doubt; see the notes after the results.", "structure": {"cell": {"a": 3.127, "c": 7.242}, "sites": [["Mg", "1a", 0, 0, 0], ["Zr", "1b", 0, 0, 0.5], ["Zn", "2h", 0.5, 0.5, 0.2396]], "relaxed_in": "r²SCAN", "starting_structure": "a calculated one from the Alexandria database"}, "values": {"unscreened_plasma_energy_of_free_electrons_eV": 5.07, "least_unscreened_plasma_energy_over_polarisations_eV": 4.7, "polarisation_of_plasmon_and_onset": "across c", "lowest_plasmon_eV": 14.24, "interband_onset_eV": null, "reflectance_percent": {"450 nm": 52, "550 nm": 47, "633 nm": 49, "650 nm": 48}, "permittivity_at_633_nm": {"ε1": 2.4, "ε2": 16}, "dip_in_reflectance": {"wavelength_nm": 710, "reflectance_percent": 45}, "interband_ε2": {"0.5 eV": 50, "0.75 eV": 51, "1 eV": 50, "1.25 eV": 19, "1.5 eV": 13, "2 eV": 16, "3 eV": 21, "5 eV": 5.6}, "colour_CIELAB": {"L*": 75, "a*": 2, "b*": -4, "C*": 5}, "sunlight_absorbed_by_an_opaque_piece_percent": 41, "daylight_through_a_10_nm_film_percent": 26, "width_of_hyperbolic_range_eV": 0.0, "absorption_of_a_small_sphere_in_water_um2_per_um3": {"400 to 700 nm": 12, "700 to 1350 nm": 7.0}, "mean_interband_ε2_from_800_to_2500_nm": 37}, "ground_state": {"method": "r²SCAN", "program": "dft", "energy_above_hull_meV_per_atom": 62, "magnetic_order": "none"}, "notes_on_the_results": {"notes": ["The free electrons' plasma energy is 5.07 eV (5.2 across c and 4.7 along c). The plasmon is given for light polarised across c, where the crystal conducts best. That polarisation's ε₁ first rises through zero at 1.70 eV, but with an ε₂ of 16 that is too damped to count as a plasmon. The lowest zero that is sharp, or has little loss, is the plasmon at 14.24 eV.", "Up to 8 eV, the mean ε₂ of the transitions between bands has local peaks of 53 at 0.8 eV and 21 at 3.0 eV. For light polarised across c, the ε₂ of the transitions between bands is already over 1 at 0.3 eV, the lowest energy that is looked at, so no onset is given. A clear window, in which it stays under 1 just above the plasmon, is looked for only where the plasmon lies under 5 eV.", "At 633 nm, by axis, ε is −0.52 + 18i across c and 8.1 + 13i along c. Depending on the polarisation, it reflects 53% across c and 41% along c, a contrast of 11 points by the unrounded values.", "Between 0.5 and 5 eV, a small sphere of it in water absorbs with its most prominent peak at 1.62 eV, where its cross-section for each volume is 14 μm² per μm³ and ε is −2.1 + 8.8i. By 5 eV that cross-section has risen further, to 60. The sphere's plasmon needs ε₁ near −3.5 and a small ε₂.", "From 2.80 eV to 3.02 eV, ε₁ is negative for one polarisation and positive for another, and that is the widest of several such stretches. But to count as hyperbolic it has to be larger in size than ε₂ in both, and no such range is 0.05 eV wide. Within that stretch it comes nearest at 3.01 eV, where ε is 0.23 + 22i across c and −0.12 + 18i along c.", "The remaining notes are on the crystal's structure and ground state.", "Another structure of this formula, one from Alexandria in space group P4/mmm too but with its atoms arranged differently, lies 25 meV per atom below the crystal."]}, "run_times": {"this_property": ["r²SCAN single point with independent-particle optics (4 atoms, 784 k-points, 196-point k-mesh for the optics, 51 bands, k·p interpolation between the k-points): 26 s on 4 vCPUs (AMD EPYC)."]}}